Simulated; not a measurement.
{"series": "dissociative adsorption, as the crystal changes (reaction: H₂O(g) → OH* + H*; face: (001)-β2(2×4); cover of the other sites: none; at the two atoms of one dimer (bare As and bare As))", "what_changes": "the crystal", "about": "These values are gathered from the members' own records, and the series may have further members that aren't given here. A pair of members is compared in the methods that have both. The methods disagree on it if two put it in opposite orders, each by more than any stated margin, and it's otherwise too close to tell if one is within that margin. Signs are counted likewise. A percentage is null where the mean size is within the margin. Agreement between methods doesn't show that they're right.", "quantities": [{"quantity": "the barrier from the lowest earlier minimum on the surface to the saddle, in eV", "methods_and_checks": ["Plane-wave PAW DFT on slabs in the DFT code, with no zero-point terms. A learned potential proposed the structures, r²SCAN+rVV10 converged them, and any other method is a single point on those. This sort of step missed our check against measurements. Against 3 measured activation energies of hydrides' and HCl's sticking on Si(001) and Ge(001), with zero-point terms added and the lowest of our mechanisms for each, r²SCAN+rVV10 was off by 0.33 eV on average (98% of their mean size), and too low in each. On the same structures the error was 0.26 eV (77%) in HSE06-D3(BJ), 0.21 eV (62%) in rev-vdW-DF2, 0.19 eV (57%) in RPBE. An apparent activation energy of sticking is only a rough measure of the saddle's energy from the gas. RPBE has no dispersion term, so can put a state that dispersion binds, as it does a large adsorbed molecule, far too high. The methods' agreement is therefore also counted without it."], "members": [{"member": "GaAs", "note": "Its own record lists a doubt. ", "r²SCAN+rVV10": 3.0, "HSE06-D3(BJ)": 3.1, "rev-vdW-DF2": 2.61, "RPBE": 2.52, "ωB97M-V": 3.36}, {"member": "InAs", "note": "Its own record lists a doubt. ", "r²SCAN+rVV10": 2.75, "HSE06-D3(BJ)": 2.85, "rev-vdW-DF2": 2.33, "RPBE": 2.35}], "agreement": {"margin": 0.03, "all methods but RPBE": {"on_each_member's_sign": {"agree": 2, "disagree": 0}, "on_each_pair's_order": {"agree": 1, "disagree": 0}}, "all methods": {"on_each_member's_sign": {"agree": 2, "disagree": 0}, "on_each_pair's_order": {"agree": 1, "disagree": 0}}, "HSE06-D3(BJ) against r²SCAN+rVV10": {"on_each_member's_sign": {"agree": 2, "disagree": 0}, "on_each_pair's_order": {"agree": 1, "disagree": 0}, "mean_difference": 0.1, "mean_absolute_difference_as_percent_of_the_mean_size": 3.5, "mean_absolute_difference_in_changes_between_members_as_percent_of_their_mean_size": 0.0}, "rev-vdW-DF2 against r²SCAN+rVV10": {"on_each_member's_sign": {"agree": 2, "disagree": 0}, "on_each_pair's_order": {"agree": 1, "disagree": 0}, "mean_difference": -0.405, "mean_absolute_difference_as_percent_of_the_mean_size": 14.1, "mean_absolute_difference_in_changes_between_members_as_percent_of_their_mean_size": 12.0}, "RPBE against r²SCAN+rVV10": {"on_each_member's_sign": {"agree": 2, "disagree": 0}, "on_each_pair's_order": {"agree": 1, "disagree": 0}, "mean_difference": -0.44, "mean_absolute_difference_as_percent_of_the_mean_size": 15.3, "mean_absolute_difference_in_changes_between_members_as_percent_of_their_mean_size": 32.0}}}, {"quantity": "the largest rise on the whole way from the reactants to the products, any desorption included, in eV", "methods_and_checks": ["Plane-wave PAW DFT on slabs in the DFT code, with no zero-point terms. A learned potential proposed the structures, r²SCAN+rVV10 converged them, and any other method is a single point on those. This sort of step missed our check against measurements. Against 3 measured activation energies of hydrides' and HCl's sticking on Si(001) and Ge(001), with zero-point terms added and the lowest of our mechanisms for each, r²SCAN+rVV10 was off by 0.33 eV on average (98% of their mean size), and too low in each. On the same structures the error was 0.26 eV (77%) in HSE06-D3(BJ), 0.21 eV (62%) in rev-vdW-DF2, 0.19 eV (57%) in RPBE. An apparent activation energy of sticking is only a rough measure of the saddle's energy from the gas. RPBE has no dispersion term, so can put a state that dispersion binds, as it does a large adsorbed molecule, far too high. The methods' agreement is therefore also counted without it."], "members": [{"member": "GaAs", "note": "Its own record lists a doubt. ", "r²SCAN+rVV10": 3.0, "HSE06-D3(BJ)": 3.1, "rev-vdW-DF2": 2.61, "RPBE": 2.52, "ωB97M-V": 3.36}, {"member": "InAs", "note": "Its own record lists a doubt. ", "r²SCAN+rVV10": 2.75, "HSE06-D3(BJ)": 2.85, "rev-vdW-DF2": 2.33, "RPBE": 2.35}], "agreement": {"margin": 0.03, "all methods but RPBE": {"on_each_member's_sign": {"agree": 2, "disagree": 0}, "on_each_pair's_order": {"agree": 1, "disagree": 0}}, "all methods": {"on_each_member's_sign": {"agree": 2, "disagree": 0}, "on_each_pair's_order": {"agree": 1, "disagree": 0}}, "HSE06-D3(BJ) against r²SCAN+rVV10": {"on_each_member's_sign": {"agree": 2, "disagree": 0}, "on_each_pair's_order": {"agree": 1, "disagree": 0}, "mean_difference": 0.1, "mean_absolute_difference_as_percent_of_the_mean_size": 3.5, "mean_absolute_difference_in_changes_between_members_as_percent_of_their_mean_size": 0.0}, "rev-vdW-DF2 against r²SCAN+rVV10": {"on_each_member's_sign": {"agree": 2, "disagree": 0}, "on_each_pair's_order": {"agree": 1, "disagree": 0}, "mean_difference": -0.405, "mean_absolute_difference_as_percent_of_the_mean_size": 14.1, "mean_absolute_difference_in_changes_between_members_as_percent_of_their_mean_size": 12.0}, "RPBE against r²SCAN+rVV10": {"on_each_member's_sign": {"agree": 2, "disagree": 0}, "on_each_pair's_order": {"agree": 1, "disagree": 0}, "mean_difference": -0.44, "mean_absolute_difference_as_percent_of_the_mean_size": 15.3, "mean_absolute_difference_in_changes_between_members_as_percent_of_their_mean_size": 32.0}}}, {"quantity": "the saddle's energy from the gas, in eV", "methods_and_checks": ["Plane-wave PAW DFT on slabs in the DFT code, with no zero-point terms. A learned potential proposed the structures, r²SCAN+rVV10 converged them, and any other method is a single point on those. This sort of step missed our check against measurements. Against 3 measured activation energies of hydrides' and HCl's sticking on Si(001) and Ge(001), with zero-point terms added and the lowest of our mechanisms for each, r²SCAN+rVV10 was off by 0.33 eV on average (98% of their mean size), and too low in each. On the same structures the error was 0.26 eV (77%) in HSE06-D3(BJ), 0.21 eV (62%) in rev-vdW-DF2, 0.19 eV (57%) in RPBE. An apparent activation energy of sticking is only a rough measure of the saddle's energy from the gas. RPBE has no dispersion term, so can put a state that dispersion binds, as it does a large adsorbed molecule, far too high. The methods' agreement is therefore also counted without it."], "members": [{"member": "GaAs", "note": "Its own record lists a doubt. ", "r²SCAN+rVV10": 2.11, "HSE06-D3(BJ)": 2.27, "rev-vdW-DF2": 1.93, "RPBE": 2.23, "ωB97M-V": 2.49}, {"member": "InAs", "note": "Its own record lists a doubt. ", "r²SCAN+rVV10": 1.92, "HSE06-D3(BJ)": 2.08, "rev-vdW-DF2": 1.71, "RPBE": 2.07}], "agreement": {"margin": 0.03, "all methods but RPBE": {"on_each_member's_sign": {"agree": 2, "disagree": 0}, "on_each_pair's_order": {"agree": 1, "disagree": 0}}, "all methods": {"on_each_member's_sign": {"agree": 2, "disagree": 0}, "on_each_pair's_order": {"agree": 1, "disagree": 0}}, "HSE06-D3(BJ) against r²SCAN+rVV10": {"on_each_member's_sign": {"agree": 2, "disagree": 0}, "on_each_pair's_order": {"agree": 1, "disagree": 0}, "mean_difference": 0.16, "mean_absolute_difference_as_percent_of_the_mean_size": 7.9, "mean_absolute_difference_in_changes_between_members_as_percent_of_their_mean_size": 0.0}, "rev-vdW-DF2 against r²SCAN+rVV10": {"on_each_member's_sign": {"agree": 2, "disagree": 0}, "on_each_pair's_order": {"agree": 1, "disagree": 0}, "mean_difference": -0.195, "mean_absolute_difference_as_percent_of_the_mean_size": 9.7, "mean_absolute_difference_in_changes_between_members_as_percent_of_their_mean_size": 15.8}, "RPBE against r²SCAN+rVV10": {"on_each_member's_sign": {"agree": 2, "disagree": 0}, "on_each_pair's_order": {"agree": 1, "disagree": 0}, "mean_difference": 0.135, "mean_absolute_difference_as_percent_of_the_mean_size": 6.7, "mean_absolute_difference_in_changes_between_members_as_percent_of_their_mean_size": 15.8}}}, {"quantity": "the adsorption energy, in eV", "methods_and_checks": ["Plane-wave PAW DFT on slabs in the DFT code, with no zero-point terms. A learned potential proposed the structures, r²SCAN+rVV10 converged them, and any other method is a single point on those. This sort of step missed our check against measurements. Against 3 measured activation energies of hydrides' and HCl's sticking on Si(001) and Ge(001), with zero-point terms added and the lowest of our mechanisms for each, r²SCAN+rVV10 was off by 0.33 eV on average (98% of their mean size), and too low in each. On the same structures the error was 0.26 eV (77%) in HSE06-D3(BJ), 0.21 eV (62%) in rev-vdW-DF2, 0.19 eV (57%) in RPBE. An apparent activation energy of sticking is only a rough measure of the saddle's energy from the gas. RPBE has no dispersion term, so can put a state that dispersion binds, as it does a large adsorbed molecule, far too high. The methods' agreement is therefore also counted without it."], "members": [{"member": "GaAs", "note": "Its own record lists a doubt. ", "r²SCAN+rVV10": -0.89, "HSE06-D3(BJ)": -0.83, "rev-vdW-DF2": -0.67, "RPBE": -0.29, "ωB97M-V": -0.86}, {"member": "InAs", "note": "Its own record lists a doubt. ", "r²SCAN+rVV10": -0.83, "HSE06-D3(BJ)": -0.77, "rev-vdW-DF2": -0.62, "RPBE": -0.28}], "agreement": {"margin": 0.03, "all methods but RPBE": {"on_each_member's_sign": {"agree": 2, "disagree": 0}, "on_each_pair's_order": {"agree": 1, "disagree": 0}}, "all methods": {"on_each_member's_sign": {"agree": 2, "disagree": 0}, "on_each_pair's_order": {"agree": 0, "disagree": 0, "too_close_to_tell": 1}}, "HSE06-D3(BJ) against r²SCAN+rVV10": {"on_each_member's_sign": {"agree": 2, "disagree": 0}, "on_each_pair's_order": {"agree": 1, "disagree": 0}, "mean_difference": 0.06, "mean_absolute_difference_as_percent_of_the_mean_size": 7.0, "mean_absolute_difference_in_changes_between_members_as_percent_of_their_mean_size": 0.0}, "rev-vdW-DF2 against r²SCAN+rVV10": {"on_each_member's_sign": {"agree": 2, "disagree": 0}, "on_each_pair's_order": {"agree": 1, "disagree": 0}, "mean_difference": 0.215, "mean_absolute_difference_as_percent_of_the_mean_size": 25.0, "mean_absolute_difference_in_changes_between_members_as_percent_of_their_mean_size": 16.7}, "RPBE against r²SCAN+rVV10": {"on_each_member's_sign": {"agree": 2, "disagree": 0}, "on_each_pair's_order": {"agree": 0, "disagree": 0, "too_close_to_tell": 1}, "mean_difference": 0.575, "mean_absolute_difference_as_percent_of_the_mean_size": 66.9, "mean_absolute_difference_in_changes_between_members_as_percent_of_their_mean_size": 83.3}}}, {"quantity": "the reaction energy, in eV", "methods_and_checks": ["Plane-wave PAW DFT on slabs in the DFT code, with no zero-point terms. A learned potential proposed the structures, r²SCAN+rVV10 converged them, and any other method is a single point on those. This sort of step missed our check against measurements. Against 3 measured activation energies of hydrides' and HCl's sticking on Si(001) and Ge(001), with zero-point terms added and the lowest of our mechanisms for each, r²SCAN+rVV10 was off by 0.33 eV on average (98% of their mean size), and too low in each. On the same structures the error was 0.26 eV (77%) in HSE06-D3(BJ), 0.21 eV (62%) in rev-vdW-DF2, 0.19 eV (57%) in RPBE. An apparent activation energy of sticking is only a rough measure of the saddle's energy from the gas. RPBE has no dispersion term, so can put a state that dispersion binds, as it does a large adsorbed molecule, far too high. The methods' agreement is therefore also counted without it."], "members": [{"member": "GaAs", "note": "Its own record lists a doubt. ", "r²SCAN+rVV10": 0.28, "HSE06-D3(BJ)": 0.38, "rev-vdW-DF2": 0.38, "RPBE": 0.81, "ωB97M-V": 0.17}, {"member": "InAs", "note": "Its own record lists a doubt. ", "r²SCAN+rVV10": 0.24, "HSE06-D3(BJ)": 0.32, "rev-vdW-DF2": 0.34, "RPBE": 0.7}], "agreement": {"margin": 0.03, "all methods but RPBE": {"on_each_member's_sign": {"agree": 2, "disagree": 0}, "on_each_pair's_order": {"agree": 1, "disagree": 0}}, "all methods": {"on_each_member's_sign": {"agree": 2, "disagree": 0}, "on_each_pair's_order": {"agree": 1, "disagree": 0}}, "HSE06-D3(BJ) against r²SCAN+rVV10": {"on_each_member's_sign": {"agree": 2, "disagree": 0}, "on_each_pair's_order": {"agree": 1, "disagree": 0}, "mean_difference": 0.09, "mean_absolute_difference_as_percent_of_the_mean_size": 34.6, "mean_absolute_difference_in_changes_between_members_as_percent_of_their_mean_size": 50.0}, "rev-vdW-DF2 against r²SCAN+rVV10": {"on_each_member's_sign": {"agree": 2, "disagree": 0}, "on_each_pair's_order": {"agree": 1, "disagree": 0}, "mean_difference": 0.1, "mean_absolute_difference_as_percent_of_the_mean_size": 38.5, "mean_absolute_difference_in_changes_between_members_as_percent_of_their_mean_size": 0.0}, "RPBE against r²SCAN+rVV10": {"on_each_member's_sign": {"agree": 2, "disagree": 0}, "on_each_pair's_order": {"agree": 1, "disagree": 0}, "mean_difference": 0.495, "mean_absolute_difference_as_percent_of_the_mean_size": 190.4, "mean_absolute_difference_in_changes_between_members_as_percent_of_their_mean_size": 175.0}}}]}